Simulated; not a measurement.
{"formula": "Ba2Ag2ZnO2Se2", "space_group": "I4/mmm", "property": "effective masses", "method": {"name": "r²SCAN without spin–orbit coupling or phonons, as the bare bands' conductivity masses, averaged over each edge's carriers at 300 K", "program": "The DFT code and BoltzTraP2 26.3.1", "known_error": "In our tests against HSE06 with spin–orbit coupling, r²SCAN's mean masses were 8% off for the electrons of 12 semiconductors and 13% off for the holes of nine, which were mostly too light."}, "notes": ["A carrier's mass is the harmonic mean over directions.", "The distance to the next band is the least at one k-point, among the states within 0.1 eV of the edge.", "The remaining notes are on the crystal's structure and ground state.", "r²SCAN puts Cu's and Ag's filled d levels too high, so such a compound's gap is typically 0.6 to 1.1 eV too narrow, and can close."], "caution": "The crystal's structure or ground state is in some doubt; see the notes after the results.", "values": {"electron_mass_mₑ": 0.18, "electron_masses_by_direction_mₑ": {"in the ab plane": 0.18, "along c": 0.17}, "electron_density_of_states_mass_mₑ": 0.17, "effective_density_of_conduction_states_at_300_K_per_cm3": 1.7e+18, "conduction_bottom_at": "Γ", "distance_to_the_next_conduction_band_eV": 2.03, "hole_mass_mₑ": 0.8, "hole_masses_by_direction_mₑ": {"in the ab plane": 0.58, "along c": 3.2}, "hole_density_of_states_mass_mₑ": 1.8, "effective_density_of_valence_states_at_300_K_per_cm3": 5.8e+19, "valence_top_at": "Γ", "distance_to_the_next_valence_band_eV": 0.0}, "structure": {"cell": {"a": 4.226, "c": 20.275}, "sites": [["Ag", "4d", 0, 0.5, 0.25], ["Ba", "4e", 0, 0, 0.4134], ["Zn", "2a", 0, 0, 0], ["O", "4c", 0, 0.5, 0], ["Se", "4e", 0, 0, 0.1621]], "relaxed_in": "r²SCAN", "starting_structure": "a calculated one from the Open Quantum Materials Database"}, "ground_state": {"method": "r²SCAN", "program": "dft", "energy_above_hull_meV_per_atom": 42, "magnetic_order": "none"}, "notes_on_the_results": {"notes": ["Two bands meet at the valence top, to within 5 meV.", "The remaining notes are on the crystal's structure and ground state.", "Another structure of this formula, one from the Materials Project in space group Cmce, lies 21 meV per atom below the crystal."]}, "run_times": {"this_property": ["r²SCAN single point with band energies, 3 runs (9 atoms, 128 k-points): from 7 s (bands at 1 k-point) to 24 s (bands at 103 k-points) on 4 vCPUs (AMD EPYC), summing to 45 s.", "r²SCAN single point with band energies, 4 runs (9 atoms, 128 k-points): from 10 s (bands at 158 k-points) to 17 s (bands at 320 k-points) on 16 vCPUs, summing to 56 s.", "BoltzTraP2, band interpolation and Boltzmann transport (9 atoms, 3 bands, 492 irreducible k-points): 23 s on 4 vCPUs (AMD EPYC).", "Together these used 19 vCPU-minutes."]}}